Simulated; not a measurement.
{"material": "amorphous Ta₇₅Ba₁₃Ge₁₂ oxide", "family": "optical oxide films and glasses", "design": {"base": "Ta", "second": "Ba", "second_percent": 13, "third": "Ge", "third_percent": 12, "fourth": null, "fourth_percent": 0}, "nominal_atomic_percent": {"Ba": 4.01, "Ge": 3.7, "O": 69.18, "Ta": 23.11}, "method": "One cell of this glass, which learned potentials quenched from the melt and DFT then relaxed. One cell's values scatter about the glass's. Springs kept the hot anions from pairing. So fast a quench leaves more disorder than a real glass has, and the composition may really crystallise or unmix. VASP then calculated the cells in r²SCAN+rVV10 at one k-point, without spin. A learned potential proposes how the ions follow a strain or a field, and directions in which it slides are pinned. That can leave one cell's modulus a fifth too high. The moduli are Voigt's averages, an upper bound. Neighbours are counted within 1.32 times the cation's usual distance to its three nearest anions, and their means are over the cations. The mean bond length averages each kind of bond's median. The formation energy is from the elements' crystals and molecules, with no correction. The electrons' responses are plain r²SCAN's. The spectrum is of independent electrons on a finer mesh, with the empty bands raised by HSE06's shift. Tauc's line is fitted where α is 30,000 to 200,000 per cm, and no gap is given where it ends well below the cells' lowest transitions. The index is at 633 nm, from ε∞ in a finite field, with that spectrum's dispersion.", "check_against_measurements": {"summary": "Against measurements on dense films and bulk glasses of oxides and oxynitrides, this method's mean error, and its root-mean-square error in a change, were: density 1% low and 5% (45 cases); Young's modulus 18% low and 21% (29 cases); index 1% high and 3% (34 cases); dielectric constant κ 3% low and 37% (76 cases); Tauc gap 13% low and 23% (31 cases, and 1 with no value). Over amorphous materials of all sorts, they were 1% high and 2% for 50 bond lengths, and 1% high and 13% for 53 coordination numbers. No formation energy or thermal conductivity was compared.", "properties": {"density": {"bar": "met", "least_change_taken_as_resolved": "12%"}, "Young's modulus": {"bar": "missed, with an error in a change of 21% (23% among films), against a bar of 11% and 64% for predicting no change", "least_change_taken_as_resolved": "26%"}, "refractive index": {"bar": "missed, with an error in a change of 4.1% among films, against a bar of 3.5% and 19% for predicting no change", "least_change_taken_as_resolved": "7%"}, "dielectric constant κ": {"bar": "missed, with an error in a change of 37% (45% among films), against a bar of 15% and 90% for predicting no change", "least_change_taken_as_resolved": "57%"}, "Tauc gap": {"bar": "missed, with an error in a change of 23%, against a bar of 9% and 39% for predicting no change", "least_change_taken_as_resolved": "26%"}, "mean bond length": {"bar": "missed, with an error in a change of 2.7% among films, against a bar of 2% and 22% for predicting no change", "least_change_taken_as_resolved": "4%"}, "mean coordination number": {"bar": "missed, with an error in a change of 13% (15% among films), against a bar of 10% and 69% for predicting no change", "least_change_taken_as_resolved": "17%"}}}, "atoms_in_the_cell": {"Ba": 4, "Ge": 3, "O": 70, "Ta": 24}, "density_g_per_cm3": 7.308, "youngs_modulus_gpa": 80.145, "mean_coordination": 5.871, "mean_bond_length_angstrom": 2.101, "formation_energy_ev_per_atom": -2.973, "bulk_modulus_gpa": 55.031, "shear_modulus_gpa": 31.872, "failures": [], "structure_from_the_learned_potential": {"cubic_cell_side_angstrom": 11.326, "positions_angstrom": {"Ba": [[1.146, 9.732, 8.731], [3.92, 6.119, 2.68], [10.023, 10.921, 4.147], [2.166, 2.788, 6.208]], "Ge": [[9.709, 9.332, 11.247], [4.733, 0.567, 6.041], [7.128, 4.086, 2.54]], "O": [[10.155, 11.006, 0.197], [3.684, 8.575, 4.718], [6.497, 10.412, 3.471], [9.928, 9.172, 9.503], [0.675, 2.928, 8.558], [2.647, 8.416, 1.657], [1.533, 2.333, 0.948], [1.537, 1.07, 10.009], [8.77, 4.012, 9.55], [9.531, 1.462, 7.712], [6.882, 5.602, 11.129], [9.879, 6.138, 0.057], [6.004, 10.867, 6.667], [4.236, 6.205, 11.249], [0.985, 4.458, 10.552], [5.679, 4.155, 1.535], [1.145, 6.233, 1.264], [7.607, 0.685, 11.06], [8.159, 8.955, 0.573], [10.268, 2.04, 10.584], [7.94, 0.758, 5.24], [10.082, 6.027, 5.119], [1.755, 9.255, 6.17], [3.108, 0.096, 5.556], [11.099, 8.471, 0.635], [1.724, 7.375, 10.104], [10.137, 4.318, 7.326], [8.126, 5.553, 2.657], [0.863, 9.5, 3.476], [5.452, 4.638, 9.13], [3.367, 10.666, 2.881], [3.761, 0.63, 0.285], [3.443, 3.757, 11.248], [9.238, 10.22, 6.702], [1.633, 6.902, 3.756], [5.642, 2.528, 10.491], [5.901, 4.774, 3.947], [0.876, 1.568, 4.076], [10.727, 4.048, 3.036], [5.263, 1.403, 4.622], [4.327, 1.619, 7.34], [6.857, 1.926, 7.728], [0.808, 4.94, 5.725], [1.465, 10.745, 0.881], [5.368, 11.083, 9.577], [3.257, 9.337, 10.576], [8.405, 0.529, 2.328], [7.644, 10.456, 8.588], [5.914, 1.301, 1.786], [3.299, 3.26, 8.704], [8.191, 3.226, 1.173], [8.302, 7.115, 9.057], [10.688, 1.55, 1.814], [1.887, 4.165, 3.414], [5.45, 10.084, 0.932], [7.517, 2.795, 3.632], [4.013, 9.266, 7.529], [6.843, 4.404, 6.958], [6.941, 8.438, 7.357], [8.472, 8.585, 3.303], [3.613, 6.912, 8.31], [7.414, 6.609, 5.183], [9.998, 7.698, 6.99], [10.598, 6.952, 2.963], [10.958, 6.133, 8.952], [5.967, 7.719, 2.371], [4.414, 6.558, 5.821], [4.53, 4.013, 6.307], [1.427, 6.945, 7.023], [5.499, 8.294, 9.679]], "Ta": [[7.927, 0.482, 7.084], [5.747, 9.64, 8.371], [0.887, 7.983, 2.187], [5.213, 4.419, 11.019], [0.467, 0.827, 0.255], [3.756, 7.541, 10.047], [3.12, 7.786, 6.584], [3.452, 10.242, 1.012], [8.757, 6.815, 3.856], [2.138, 2.983, 10.062], [5.402, 3.266, 7.795], [10.135, 2.957, 8.653], [5.662, 0.791, 11.17], [0.76, 2.764, 2.716], [2.514, 9.945, 4.472], [8.713, 8.774, 7.92], [0.428, 6.192, 10.799], [5.94, 5.412, 5.663], [0.378, 5.477, 3.969], [6.878, 9.195, 2.077], [6.732, 1.041, 3.448], [8.46, 5.73, 10.229], [11.014, 6.062, 7.048], [8.891, 1.575, 0.781]]}}, "structure_relaxed_by_dft": {"cubic_cell_side_angstrom": 11.228, "positions_angstrom": {"Ba": [[1.189, 9.767, 8.606], [3.889, 6.0, 2.66], [9.952, 10.852, 4.112], [2.199, 2.835, 6.239]], "Ge": [[9.629, 9.192, 11.117], [4.704, 0.646, 6.051], [7.112, 4.042, 2.497]], "O": [[10.041, 10.863, 0.229], [3.705, 8.664, 4.695], [6.325, 10.333, 3.455], [9.882, 9.078, 9.378], [0.677, 2.962, 8.53], [2.711, 8.335, 1.647], [1.52, 2.268, 0.965], [1.513, 1.064, 9.907], [8.655, 3.914, 9.47], [9.54, 1.355, 7.622], [6.83, 5.579, 11.174], [9.755, 6.026, 0.096], [5.951, 10.775, 6.604], [4.149, 6.136, 11.121], [1.018, 4.444, 10.544], [5.634, 4.079, 1.529], [1.158, 6.161, 1.307], [7.527, 0.703, 10.888], [8.074, 8.833, 0.535], [10.171, 1.961, 10.499], [7.844, 0.75, 5.175], [9.975, 5.937, 5.049], [1.67, 9.191, 6.056], [3.056, 0.189, 5.61], [11.023, 8.291, 0.566], [1.68, 7.311, 9.939], [9.992, 4.205, 7.176], [8.066, 5.532, 2.63], [0.858, 9.466, 3.407], [5.594, 4.773, 9.084], [3.29, 10.69, 2.818], [3.691, 0.666, 0.216], [3.439, 3.678, 0.106], [9.142, 10.093, 6.603], [1.654, 6.879, 3.76], [5.561, 2.545, 10.205], [5.888, 4.668, 3.943], [0.902, 1.472, 4.104], [10.632, 3.971, 3.016], [5.191, 1.493, 4.614], [4.335, 1.652, 7.404], [6.896, 1.909, 7.72], [0.796, 4.884, 5.66], [1.423, 10.552, 0.793], [5.296, 10.997, 9.459], [3.226, 9.257, 10.434], [8.27, 0.418, 2.269], [7.572, 10.308, 8.528], [5.842, 1.346, 1.73], [3.33, 3.375, 8.751], [8.15, 3.221, 1.115], [8.201, 7.065, 9.018], [10.585, 1.489, 1.835], [1.893, 4.105, 3.388], [5.411, 10.05, 0.878], [7.531, 2.737, 3.568], [3.899, 9.178, 7.495], [6.865, 4.349, 6.895], [6.829, 8.317, 7.256], [8.398, 8.589, 3.277], [3.624, 6.791, 8.141], [7.326, 6.593, 5.153], [9.882, 7.588, 6.891], [10.521, 6.941, 2.957], [10.803, 5.975, 8.898], [5.913, 7.652, 2.325], [4.284, 6.475, 5.597], [4.518, 4.028, 6.389], [1.38, 6.884, 6.969], [5.47, 8.195, 9.613]], "Ta": [[7.89, 0.434, 7.014], [5.668, 9.526, 8.287], [0.928, 7.948, 2.184], [5.162, 4.411, 10.928], [0.439, 0.792, 0.239], [3.701, 7.454, 9.881], [3.058, 7.709, 6.455], [3.413, 10.161, 0.971], [8.662, 6.8, 3.834], [2.154, 2.978, 10.075], [5.475, 3.271, 7.869], [10.037, 2.911, 8.548], [5.588, 0.822, 11.025], [0.773, 2.683, 2.74], [2.488, 9.992, 4.445], [8.611, 8.648, 7.846], [0.396, 6.177, 10.745], [5.876, 5.349, 5.638], [0.371, 5.432, 3.9], [6.817, 9.139, 2.052], [6.629, 1.031, 3.417], [8.343, 5.636, 10.163], [10.89, 5.963, 6.983], [8.796, 1.53, 0.768]]}}, "run_times": ["melt and quench on the learned potential PET-MAD-S 1.6, 6 runs (97 to 104 atoms): 4,329 to 4,687 s each on 4 vCPUs (Intel Xeon).", "r²SCAN+rVV10 relaxation in VASP, 6 runs (97 to 104 atoms): 1,184 to 5,778 s each on 16 vCPUs (AMD EPYC, Intel Xeon).", "r²SCAN response to a field in VASP, 4 runs (97 to 104 atoms): 1,395 to 4,440 s each on 16 vCPUs (AMD EPYC, Intel Xeon).", "r²SCAN response to a field in VASP (again, by damped steps, as the Born charges had missed their sum rule), 2 runs (101 to 104 atoms): 2,124 to 7,135 s each on 16 vCPUs (AMD EPYC, Intel Xeon).", "r²SCAN+rVV10 force constants in VASP, 4 runs (97 to 104 atoms): 925 to 2,345 s each on 16 vCPUs (AMD EPYC, Intel Xeon).", "r²SCAN+rVV10 elastic constants in VASP, 6 runs (97 to 104 atoms): 1,489 to 9,621 s each on 16 vCPUs (AMD EPYC, Intel Xeon).", "HSE06 levels in VASP, 4 runs (97 to 104 atoms): 309 to 709 s each on 16 vCPUs (AMD EPYC).", "r²SCAN optical spectrum in VASP, 4 runs (97 to 104 atoms): 791 to 2,397 s each on 16 vCPUs (AMD EPYC, Intel Xeon)."]}